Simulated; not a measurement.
{"formula": "Zr4PtAl", "space_group": "I422", "property": "relaxed structure and formation energy", "method": {"name": "r²SCAN", "program": "dft", "known_error": "On alloys and other crystals with few anions or none in our tests, it missed measured formation enthalpies by 0.05 eV per atom and volumes by 1.5% on average. Its competing phases and elements may have used any of our builds. Put on one zero, their energies agreed within 0.13 meV per atom in nine of ten, but about one magnetic run in fifty ended in another state."}, "notes": ["A learned potential took the relaxation's first steps, and DFT finished it. No distortion of lower symmetry was looked for, except any that an order of spins or orbitals brings, so the crystal may be unstable against one.", "The values with spin–orbit coupling rest on a further run, with no atom moved. All the others leave it out.", "The hull is built from a list of measured and predicted phases of these elements, in the same method. Most of those were relaxed by a learned potential and then loosely by DFT, which in a few left the potential's cell as it was.", "In our tests the cohesive energies of 22 transition metals missed by 0.4 eV per atom on average, and a compound carries its elements' errors in proportion.", "The states at the Fermi level are averaged over about 0.1 eV.", "The formation energy is relative to ω-Zr (lower in r²SCAN than its usual form), fcc Pt and fcc Al.", "Our list of phases has no other structure of this formula, so none was compared."], "structure": {"cell": {"a": 6.795, "c": 5.322}, "sites": [["Zr", "8j", 0.1558, 0.6558, 0.25], ["Pt", "2a", 0, 0, 0], ["Al", "2b", 0, 0, 0.5]], "relaxed_in": "r²SCAN", "before_relaxation": {"source": "a calculated one, made by putting other elements into a structure from the Materials Project or the Crystallography Open Database and relaxing it with the learned potential PET-OMat", "space_group": "I422", "cell": {"a": 6.854, "c": 5.251}, "sites": [["Zr", "8j", 0.1554, 0.6554, 0.25], ["Pt", "2a", 0, 0, 0], ["Al", "2b", 0, 0, 0.5]]}}, "values": {"formation_energy_eV_per_atom": -0.588, "energy_above_hull_meV_per_atom": 28, "cohesive_energy_eV_per_atom": 5.93, "band_gap_eV": 0.0, "states_at_fermi_level_per_eV_per_atom": 0.91, "unenhanced_sommerfeld_coefficient_mJ_per_K2_per_mol_of_atoms": 2.15, "density_g_per_cm3": 7.93, "volume_Å3_per_atom": 20.48, "magnetic_order": "none", "formation_energy_with_spin_orbit_eV_per_atom": -0.593, "band_gap_with_spin_orbit_eV": 0.0, "states_at_fermi_level_with_spin_orbit_per_eV_per_atom": 0.81, "dimensions_of_bonding": 3, "is_polar": false, "nearest_neighbours_Å": {"Pt–Al": 2.66, "Zr–Pt": 2.89}, "neighbours": {"Zr": "2 Pt at 2.89 Å, 2 Al at 2.89 Å and 11 Zr at 3.00 to 3.63 Å", "Pt": "2 Al at 2.66 Å and 8 Zr at 2.89 Å", "Al": "2 Pt at 2.66 Å and 8 Zr at 2.89 Å"}, "lowest_mixture_of_other_formulas": [{"formula": "Zr3Pt", "space_group": "I-42m", "share_of_atoms": 0.444, "formation_energy_eV_per_atom": -0.63, "structure_is_from": "our own calculations"}, {"formula": "Zr4Al3", "space_group": "P6/mmm", "share_of_atoms": 0.389, "formation_energy_eV_per_atom": -0.512, "structure_is_from": "the Materials Project"}, {"formula": "Zr2Pt", "space_group": "I4/mcm", "share_of_atoms": 0.167, "formation_energy_eV_per_atom": -0.825, "structure_is_by_analogy": true}], "energy_above_that_mixture_meV_per_atom": 28}, "notes_on_the_results": {"notes": ["The relaxed crystal is itself among the listed phases, one from Alexandria.", "No lower state came from starting with parallel or opposed spins."]}, "run_times": {"relaxation_and_ground_state": ["The learned potential PET-MAD, first guess at the structure, which DFT may not use (6 atoms): 14 s on 4 vCPUs (AMD EPYC).", "r²SCAN single point, 16 runs: from 7 s (6 atoms, 256 k-points, light settings) to 34 s (12 atoms, 128 k-points, spin-polarised, light settings) on 4 vCPUs (AMD EPYC), summing to 4.8 min.", "r²SCAN relaxation (6 atoms, 7×7×7 k-mesh, 6 steps): 18 s on 4 vCPUs (AMD EPYC).", "r²SCAN single point with band energies (6 atoms, 320 k-points, bands at 216 k-points): 22 s on 4 vCPUs (AMD EPYC).", "r²SCAN single point with density of states (6 atoms, 6×6×6 k-mesh, 12×12×12 k-mesh for the density of states): 16 s on 4 vCPUs (AMD EPYC).", "r²SCAN+SOC single point with density of states (6 atoms, 6×6×6 k-mesh, 12×12×12 k-mesh for the density of states): 23 s on 16 vCPUs (AMD EPYC).", "Together these used 30 vCPU-minutes."]}}